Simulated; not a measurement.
{"formula": "Ca5O4(OH)2", "space_group": "P-3m1", "property": "spin–orbit splittings at the band edges", "method": {"name": "r²SCAN with spin–orbit coupling", "program": "dft", "known_error": "In our tests on 11 semiconductors with no atom heavier than tellurium, r²SCAN's split-off energies were typically 5% under the measured ones (in Carrier and Wei, arXiv:cond-mat/0403409), while its gaps are usually too narrow, and its spin splittings have had only one test against measurement (Sakano et al., arXiv:1205.3005)."}, "notes": ["The bands, and so the gap, were made self-consistent with spin–orbit coupling, with no atom moved.", "The crystal has an inversion, which with time reversal keeps every level twofold, so no band's spins are split.", "The remaining notes are on the crystal's structure and ground state.", "The gap in r²SCAN+rVV10 is typically 20 to 30% too narrow, by our tests."], "values": {"r²SCAN_gap_without_the_coupling_eV": 4.51, "r²SCAN_gap_with_the_coupling_eV": 4.5, "valence_top_at": "Γ", "conduction_bottom_at": "M", "valence_spin_splitting_meV": 0, "valence_spin_splitting_coefficient_α_eV_Å": 0, "conduction_spin_splitting_meV": 0, "conduction_spin_splitting_coefficient_α_eV_Å": 0}, "structure": {"cell": {"a": 3.416, "c": 16.144}, "sites": [["Ca", "1a", 0, 0, 0], ["Ca", "2d", "1/3", "2/3", 0.1699], ["Ca", "2d", "1/3", "2/3", 0.6595], ["O", "2c", 0, 0, 0.2549], ["O", "2d", "1/3", "2/3", 0.4149], ["O", "2d", "1/3", "2/3", 0.9151], ["H", "2d", "1/3", "2/3", 0.4744]], "relaxed_in": "r²SCAN+rVV10", "starting_structure": "a calculated one, made by putting other elements into a structure from the Materials Project or the Crystallography Open Database and relaxing it with the learned potential PET-OMat"}, "ground_state": {"method": "r²SCAN+rVV10", "program": "dft", "energy_above_hull_meV_per_atom": 18, "magnetic_order": "none"}, "notes_on_the_results": {"notes": ["Without the coupling, neither edge is a threefold level that lies clear of the other bands, so no split-off energy is given."]}, "run_times": {"this_property": ["r²SCAN single point, 2 runs (13 atoms): 14 s (98 k-points) and 16 s (288 k-points) on 4 vCPUs (Intel Xeon).", "r²SCAN single point with band energies, 2 runs (13 atoms, 98 k-points): 9 s (bands at 8 k-points) and 10 s (bands at 38 k-points) on 4 vCPUs (Intel Xeon).", "r²SCAN+SOC single point with band energies (13 atoms, 98 k-points, with a search for the band edges over many further k-points): 5 s on 16 vCPUs (Intel Xeon).", "Together these used 4.6 vCPU-minutes."]}}